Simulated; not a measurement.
{"formula": "Cu3Au2Si", "space_group": "Cm", "property": "optical response and colour of a metal", "method": {"name": "r²SCAN", "program": "dft", "known_error": "In our tests on 21 metals, its reflectance near 633 nm missed the measured one by 4 percentage points in the median, but by 19 to 28 in copper, TiN and AuAl₂, and in an earlier test by 38 in VN."}, "notes": ["The spectrum is that of independent particles, without local fields or spin–orbit coupling. The free electrons' damping isn't calculated, but taken as 0.1 eV. The transitions between bands are smeared by 0.1 eV, and their lifetimes, which would smooth peaks and dips, are left out.", "A reflectance is a flat surface's at normal incidence, and the colour is that of its mirror reflection in daylight. They and ε are means over polarisations. The film is free-standing and has that mean ε, and the sunlight is AM1.5G. The sphere is far smaller than the wavelength, and a value for a range is a mean over photon energy.", "r²SCAN puts the filled d bands of Cu and Au too high, so any transitions from them begin too low, in a true metal by some tenths of an eV.", "The lowest plasmon is taken as the first energy at which ε₁ rises through zero with an ε₂ under 2, or under 5 if that zero is sharp. The strongest peak of energy loss can lie far higher. Over 8 eV ε₁ often grazes zero, so the plasmon can be many eV wide, and another zero could have counted. Its energy hasn't been tested against measurement."], "caution": "The crystal's structure or ground state is in some doubt; see the notes after the results.", "values": {"unscreened_plasma_energy_of_free_electrons_eV": 6.57, "least_unscreened_plasma_energy_over_polarisations_eV": 5.93, "polarisation_of_plasmon_and_onset": "in the direction in which the crystal conducts best", "lowest_plasmon_eV": 12.71, "interband_onset_eV": null, "reflectance_percent": {"450 nm": 58, "550 nm": 63, "633 nm": 69, "650 nm": 70}, "permittivity_at_633_nm": {"ε1": -12, "ε2": 16}, "interband_ε2": {"0.5 eV": 52, "0.75 eV": 51, "1 eV": 39, "1.25 eV": 28, "1.5 eV": 24, "2 eV": 15, "3 eV": 9.5, "5 eV": 6.4}, "plasmonic_quality_−ε1/ε2_at_633_nm": 0.77, "colour_CIELAB": {"L*": 83, "a*": 3, "b*": 5, "C*": 6}, "sunlight_absorbed_by_an_opaque_piece_percent": 30, "daylight_through_a_10_nm_film_percent": 28, "width_of_hyperbolic_range_eV": 0.0, "absorption_of_a_small_sphere_in_water_um2_per_um3": {"400 to 700 nm": 19, "700 to 1350 nm": 3.6}, "mean_interband_ε2_from_800_to_2500_nm": 39}, "structure": {"cell": {"a": 8.694, "b": 3.743, "c": 5.74, "beta": 115.34}, "sites": [["Cu", "2a", 0, 0, 0], ["Cu", "2a", 0.0383, 0, 0.4626], ["Cu", "2a", 0.3605, 0, 0.154], ["Au", "2a", 0.6512, 0, 0.8306], ["Au", "2a", 0.7212, 0, 0.3599], ["Si", "2a", 0.3405, 0, 0.703]], "relaxed_in": "r²SCAN", "starting_structure": "a calculated one from the Alexandria database"}, "ground_state": {"method": "r²SCAN", "program": "dft", "energy_above_hull_meV_per_atom": 92, "magnetic_order": "none"}, "notes_on_the_results": {"notes": ["The free electrons' plasma energy is 6.57 eV (7.2 at 12° from c, 6.6 along b and 5.9 at 13° from a). The plasmon is given for light polarised in the direction in which the crystal conducts best. That polarisation's ε₁ first rises through zero at 11.58 eV, but with an ε₂ of 2.2 that is too damped to count as a plasmon. With such a loss a zero counts only if its width is under a fifth of its energy, and this one's width is more than that energy. The lowest zero that is sharp, or has little loss, is the plasmon at 12.71 eV.", "For light polarised in the direction in which the crystal conducts best, the ε₂ of the transitions between bands is already over 1 at 0.3 eV, the lowest energy that is looked at, so no onset is given. A clear window, in which it stays under 1 just above the plasmon, is looked for only where the plasmon lies under 5 eV.", "At 633 nm, depending on the polarisation, the reflectance runs from 67 to 72%, a contrast of 5 points.", "The absorption of a small sphere of it in water has no strong, clear peak between 0.5 and 5 eV, but rises to 75 μm² per μm³ by 5 eV. The sphere's plasmon needs ε₁ near −3.5 and a small ε₂.", "The remaining notes are on the crystal's structure and ground state.", "The crystal's relaxation moved far from the starting structure."]}, "run_times": {"this_property": ["r²SCAN single point with independent-particle optics (6 atoms, 800 k-points, 78 bands, k·p interpolation between the k-points): 2.3 min on 4 vCPUs (Intel Xeon)."]}}